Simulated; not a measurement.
{"formula": "Sr4GaRuO8", "space_group": "Cmmm", "property": "lattice thermal conductivity", "of": {"temperature_K": 600}, "method": {"name": "the phonons' Boltzmann equation with three-phonon, four-phonon and isotope scattering but none by spins, and wave-like tunnelling between branches, on forces from r²SCAN", "program": "The DFT code, phono3py 4.13 and FourPhonon 1.3, with our own scripts for the force constants", "known_error": "In our test of r²SCAN near 300 K on 7 crystals with such strongly damped phonons, it was typically a factor of 1.4 from the measured value, and mostly too low. None of those was a metal or a magnet, or held hydrogen."}, "notes": ["The crystal is taken as perfectly ordered, and any mixing of its elements on one kind of site, as in a solid solution, would usually lower the conductivity, and greatly if their masses differ widely.", "The conductivity is a mean over directions, for the perfect lattice as it is at 0 K, whether or not that survives to this temperature.", "The force constants were fitted to the forces in 50 randomly displaced supercells, with Born charges found by perturbation theory with PBEsol+U, on the crystal as relaxed in that, with a U of 3.5 eV on Ru.", "The strongest bonds set the cubic forces' share, which says little of a loosely held atom.", "The carriers' medians are weighted by the heat that each mode carries, and that of the free path needn't be the product of the other two. These medians follow whichever modes still carry the heat, so more scattering can raise them.", "Branches are counted from the lowest at each wavevector.", "The phonons' mesh has 486 wavevectors, and a listed mode's share of the heat is that of all its equivalent wavevectors together. The modes nearest Γ also stand for the longer waves that the mesh misses, so their shares, and those of the lowest frequencies, depend on the mesh. The four-phonon rates are sampled at random, so the lifetime and share of a mode that is scattered mostly that way can be far off.", "Tunnelling between branches is in the conductivity, and is left out of the shares of the heat and of the medians.", "An element's sites are numbered in the order in which the structure lists them.", "The heat capacity and the diffusivity too are the vibrations' alone.", "Wavevectors q are in the reciprocal axes of the conventional cell. After ≡ comes the shortest equivalent one.", "The remaining notes are on the crystal's structure and ground state.", "r²SCAN can choose the wrong magnetic order, or give one to a crystal that really has none."], "caution": "Some of these results are doubtful; see the notes after them.", "structure": {"cell": {"a": 5.528, "b": 12.47, "c": 5.527}, "sites": [["Sr", "4i", 0, 0.3541, 0], ["Sr", "4j", 0, 0.1432, 0.5], ["Ga", "2a", 0, 0, 0], ["Ru", "2c", 0.5, 0, 0.5], ["O", "4i", 0, 0.1575, 0], ["O", "4j", 0, 0.3404, 0.5], ["O", "8o", 0.2532, 0, 0.254]], "relaxed_in": "r²SCAN", "starting_structure": "a guess, made by putting other elements into another crystal's structure, and relaxing or resizing it with learned potentials"}, "values": {"conductivity_W_per_m_K": 2.5, "conductivity_by_axis_W_per_m_K": {"a": 2.6, "b": 2.2, "c": 2.6}, "isotopically_pure_conductivity_W_per_m_K": 2.5, "conductivity_in_100_nm_grains_W_per_m_K": 2.2, "conductivity_by_axis_within_one_100_nm_grain_W_per_m_K": {"a": 2.3, "b": 1.9, "c": 2.3}, "frequency_below_which_heat_is_carried_in_100_nm_grains_cm-1": {"50%": 78, "90%": 365}, "percent_of_heat_by_the_lowest_three_branches_in_100_nm_grains": 60, "lattice_thermal_diffusivity_mm2_per_s": 0.86, "isochoric_heat_capacity_MJ_per_m3_K": 2.88, "heat_carriers": {"median_free_path_nm": 11, "median_speed_km_per_s": 3.2, "median_lifetime_ps": 2.9, "percent_of_heat_capacity_that_carries_half_the_heat": 0.77}, "frequency_below_which_heat_is_carried_cm-1": {"50%": 70, "90%": 318}, "percent_of_heat_by_frequency_cm-1": {"0 to 100": 66, "100 to 200": 16, "200 to 300": 6, "300 to 400": 4, "400 to 500": 1, "500 to 600": 4, "over 600": 2}, "percent_of_heat_by_branch": {"1": 23, "2": 24, "3": 19, "4": 1, "5": 1, "6": 0, "7 to 42": 31}, "modes_that_carry_the_most_heat": [{"branch": 3, "at": "q = (0, 0, 1/9)", "equivalent_wavevectors": 2, "frequency_cm-1": 41, "speed_km_per_s": 5.9, "lifetime_ps": 12, "percent_of_heat": 3.3}, {"branch": 3, "at": "q = (1/9, 0, 0)", "equivalent_wavevectors": 2, "frequency_cm-1": 41, "speed_km_per_s": 5.9, "lifetime_ps": 12, "percent_of_heat": 3.1}, {"branch": 3, "at": "q = (1/9, 1/3, 0)", "equivalent_wavevectors": 4, "frequency_cm-1": 70, "speed_km_per_s": 6.0, "lifetime_ps": 4.6, "percent_of_heat": 2.7}, {"branch": 3, "at": "q = (1/9, 0, 1/9)", "equivalent_wavevectors": 4, "frequency_cm-1": 58, "speed_km_per_s": 5.8, "lifetime_ps": 4.6, "percent_of_heat": 2.1}, {"branch": 1, "at": "q = (1/9, 0, 0)", "equivalent_wavevectors": 2, "frequency_cm-1": 23, "speed_km_per_s": 3.4, "lifetime_ps": 24, "percent_of_heat": 2.0}, {"branch": 1, "at": "q = (0, 1/3, 0)", "equivalent_wavevectors": 2, "frequency_cm-1": 30, "speed_km_per_s": 3.2, "lifetime_ps": 18, "percent_of_heat": 2.0}, {"branch": 2, "at": "q = (1/9, 0, 1/9)", "equivalent_wavevectors": 4, "frequency_cm-1": 33, "speed_km_per_s": 3.5, "lifetime_ps": 12, "percent_of_heat": 2.0}, {"branch": 3, "at": "q = (1/9, 1/3, 1/9)", "equivalent_wavevectors": 8, "frequency_cm-1": 80, "speed_km_per_s": 5.8, "lifetime_ps": 2.1, "percent_of_heat": 2.0}], "heat_capacity_weighted_anharmonic_linewidth_percent_of_frequency": 6.4, "cubic_forces_at_classical_thermal_displacements_percent_of_harmonic": 22, "four_phonon_percent_of_heat_carrying_phonons_scattering": 20, "tunnelling_percent_of_conductivity": 24}, "ground_state": {"method": "r²SCAN", "program": "dft", "energy_above_hull_meV_per_atom": 0, "magnetic_order": "antiferromagnetic"}, "notes_on_the_results": {"notes": ["The forces are those of the antiferromagnetic state that was calculated, at 0 K. Its spins then have less symmetry than the crystal, so the fit averages the force constants over their domains, and misses the harmonic forces by 1.1%. Heat that the spins carry is left out, and so is their scattering of phonons. That scattering would lower the lattice's part, above all where the spins are disordered. In our test at 300 K, MnF₂, MnO and MnTe, and NiO and Fe₂O₃ with a U, came out at 0.7 to 1.4 times their measured conductivities, but Cr₂O₃ at 3.4 times.", "The conductivity would be 24% higher without four-phonon scattering, and 1% lower in the relaxation-time approximation.", "Our own correction for the longest sound waves, which phono3py's mesh samples poorly, gives 11% of the conductivity.", "The grains' walls are taken to scatter every phonon. The conductivity in grains includes 0.59 W/(m K) of tunnelling, which was calculated again with the walls' scattering added to the modes' widths. The values by axis within one grain include tunnelling.", "Tunnelling isn't calculated again for the mean values without four-phonon scattering and with one isotope of each element, but is held at 0.59 W/(m K).", "By the fitted force constants, the lowest optical mode at Γ is 83 cm⁻¹, moving the atoms mostly along c, with 53% of its kinetic energy on O (19% on O3 and 18% on O1) and 47% on Sr (42% on Sr2); and the lowest mode of the waves that double the cell, at the zone-boundary point q = (1, 0, 0) ≡ (0, 1, 0), is 70 cm⁻¹, moving the atoms mostly along a, with 51% of its kinetic energy on Sr (28% on Sr2 and 23% on Sr1), 19% on Ru, 17% on O (12% on O3) and 13% on Ga. A mode can be low because its atoms are heavy, so these shares needn't show which atom is held most loosely.", "At 600 K its phonons are strongly damped. Heat then also shifts their frequencies, which is left out, and can change the value by a third or more.", "A separate calculation of its harmonic spectrum, by frozen waves, found no imaginary mode at its own wavevectors.", "The remaining notes are on the crystal's structure and ground state.", "Without a U, the gap in r²SCAN of a compound with moments on an open d shell can be several times too narrow.", "The ground state leaves out spin–orbit coupling, which is strong on Ru, and can change or remove the moments, and with them the order and any gap."]}, "run_times": {"this_property": ["Drawing of randomly displaced supercells: 2 s on 4 vCPUs (AMD EPYC).", "r²SCAN single point, 54 runs (spin-polarised): from 22 s (84 atoms, 6 k-points) to 2.8 min (140 atoms, 12 k-points) on 16 vCPUs, summing to 58 min.", "PBEsol+U single point (28 atoms, 24 k-points, spin-polarised): 18 s on 4 vCPUs (AMD EPYC).", "PBEsol+U single point (28 atoms, 120 k-points, spin-polarised): 16 s on 16 vCPUs (AMD EPYC).", "PBEsol+U relaxation (28 atoms, 24 k-points, spin-polarised, 5 steps): 12 s on 16 vCPUs (AMD EPYC).", "PBEsol+U single point with band energies, 3 runs (28 atoms, 120 k-points, spin-polarised): from 23 s (bands at 15 k-points) to 37 s (bands at 63 k-points) on 16 vCPUs (AMD EPYC), summing to 87 s.", "PBEsol+U DFPT permittivity and Born charges with their ground state (28 atoms, 36 k-points, further k-points of its own for the field's response, spin-polarised): 74 s on 16 vCPUs (AMD EPYC).", "phono3py and FourPhonon, phonon Boltzmann transport with three-phonon scattering and randomly sampled four-phonon processes, after a fit of force constants to given forces (14 atoms, 486 three-phonon q-points): 3.9 min on 16 vCPUs (AMD EPYC).", "Together these used 18 vCPU-hours."]}}